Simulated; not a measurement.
{"formula": "HfNBr", "space_group": "R-3m", "property": "band gap under pressure", "method": {"name": "r²SCAN+rVV10, from cells of slightly less and more volume with the shape and atoms relaxed, at 0 K", "program": "dft", "known_error": "In our tests of r²SCAN on nine mostly stiff crystals without moments, the gap's dE/d ln V was on average 1.0 eV from the measured one and its dE/dP 7 meV per GPa, though a soft crystal's error per GPa can be many times that."}, "notes": ["Its molecules, chains or layers are only weakly bound to one another, so the modulus, and any slope per GPa, is rough.", "The slopes leave out spin–orbit coupling, which can change them.", "The remaining notes are on the crystal's structure and ground state.", "The gap in r²SCAN+rVV10 is typically 20 to 30% too narrow, by our tests."], "caution": "Some of these results are doubtful; see the notes after them.", "structure": {"cell": {"a": 3.603, "c": 29.341}, "sites": [["Hf", "6c", 0, 0, 0.2107], ["N", "6c", 0, 0, 0.1373], ["Br", "6c", 0, 0, 0.3887]], "relaxed_in": "r²SCAN+rVV10", "starting_structure": "a calculated one from the Materials Project"}, "values": {"gap_slope_with_pressure_meV_per_GPa": -42.2, "gap_slope_with_log_volume_eV": 1.82, "least_direct_gap_slope_with_log_volume_eV": -0.59, "hydrostatic_bulk_modulus_GPa": 43.0}, "ground_state": {"method": "r²SCAN+rVV10", "program": "dft", "energy_above_hull_meV_per_atom": 0, "band_gap_eV": 2.11, "band_gap_with_spin_orbit_eV": 2.08, "magnetic_order": "none"}, "notes_on_the_results": {"notes": ["With 2% less and more volume (steps of 0.02 in ln V), and the shape and atoms relaxed, the pressure changes by +1.01 and −0.71 GPa, which is a bulk modulus of 43.0 GPa. Each 1% of volume changes a by 0.12% and c by 0.77%.", "The r²SCAN+rVV10 gap changes by −37 meV when squeezed and by +35 meV when stretched, so dE/d ln V is 1.82 eV and dE/dP is −42.2 meV per GPa.", "The least direct gap changes by +10 meV when squeezed and by −13 meV when stretched, so its dE/d ln V is −0.59 eV and its dE/dP is 13.7 meV per GPa.", "A slope of under 1 eV in the volume is within the method's error, so even its sign is unsure."]}, "run_times": {"this_property": ["r²SCAN+rVV10 relaxation in a fixed cell, 7 runs (6 atoms, 432 k-points): from 5 s (1 step) to 11 s (6 steps) on 16 vCPUs (AMD EPYC), summing to 52 s.", "r²SCAN+rVV10 single point with band energies, 3 runs (6 atoms, 100 k-points, bands at 41 k-points): 6 to 7 s each on 4 vCPUs (AMD EPYC), summing to 19 s.", "Together these used 15 vCPU-minutes."]}}